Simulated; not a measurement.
{"material": "AlAs₀.₈₁₂₅P₀.₁₈₇₅/Si₀.₀₃₁₂₅Ge₀.₉₆₈₇₅ on Ge(110)", "family": "junctions between semiconductors of different families", "design": {"substrate": "Ge", "face": "110", "first": "AlAs0.8125P0.1875", "second": "Si0.03125Ge0.96875"}, "junction": "AlAs₀.₈₁₂₅P₀.₁₈₇₅/Si₀.₀₃₁₂₅Ge₀.₉₆₈₇₅ on Ge(110)", "substrate": "Ge", "face": "110", "method": "VASP. Each layer is strained to the substrate's lattice and relaxed in r²SCAN+rVV10. Its band edges are HSE06's, plus the shift that spin–orbit coupling gives the valence edge in r²SCAN. A superlattice of the two, relaxed in r²SCAN, lines them up. An alloy's conduction edge is the centre of its lowest unfolded valley. Its valence edge comes from the centre of its cell's three top levels, split again by the standard three-band formula, with its parents' calculated splitting under this strain and the cell's own strength of spin–orbit coupling.", "check_against_measurements": {"summary": "Against 14 measured junctions between families, the barrier for holes missed by 0.38 eV on average and by up to 0.75. Ten have germanium or its tin alloy as one side, six of them from one laboratory, and all ten steps came out too large in size. Only two join a III–V to a II–VI, and both came out about 0.2 eV too small. The other two, with silicon and copper chloride, came out 0.6 eV too small, and silicon-rich layers were left out of these rules after that was seen. Ten were measured on (001), where the offset depends on the interface's make-up, and all were calculated on (110). Barriers for electrons missed by 0.34 on average, their changes were no better than predicting none, and the gaps weren't scored.", "properties": {"barrier for holes": {"bar": "missed, with values 0.38 eV off on average against a bar of 0.34, though its error in a change is 0.17 where predicting no change has 0.49", "least_change_taken_as_resolved": "0.65 eV"}}, "failed": {"barrier for electrons": "an error in a change of 0.34 eV, against a bar of 0.17 and 0.33 for predicting no change"}}, "limits": "The atoms are at rest and the interfaces abrupt. Each layer is taken as coherent and uniform, whether or not it could be grown so. This method's gaps are mostly too small, by up to about 0.3 eV in cubic III–V compounds, 0.5 in cubic II–VI ones and 0.9 in ZnO, so it can close a narrow gap that is really open. Real interfaces between families mix and dope each other, which is left out. Against the centre of the top levels in cells of 256 atoms, in r²SCAN without spin–orbit coupling, an alloy's valence edge was mostly within 0.04 eV, but up to 0.12 too low in alloys of very unlike anions, whose highest, partly localised level lay up to 0.18 above it. The small cell also mixes the valleys, so the conduction edge can lie 0.3 eV above the cell's lowest level, and is then uncertain by about 0.1.", "definition": "A barrier is the step in energy that a carrier meets in passing from the first layer into the second, as the mean of the superlattice's two interfaces. For electrons it is the second layer's conduction edge less the first's, and for holes the first layer's valence edge less the second's.", "barriers_eV": {"HSE06": {"electrons": 0.065, "holes": -1.312}, "HSE06 with spin–orbit coupling": {"electrons": 0.065, "holes": -1.328}}, "alignment_as_calculated": "of type II, with electrons in the first layer and holes in the second, whose edges lie 0.66 eV apart, though its smaller barrier is near enough to zero for the method's error to change the type", "first_layer": {"material": "AlAs0.8125P0.1875", "cell": "one special quasirandom structure of 32 atoms", "unstrained_a_by_Vegards_law_A": 5.628, "mean_strain_in_plane_percent": 0.39, "strain_along_growth_axis_percent": -0.26, "mean_tensile_stress_in_plane_GPa": 0.7, "mean_bond_lengths_A": {"Al–As": 2.453, "Al–P": 2.391}, "band_gap_eV": {"HSE06": 2.059, "HSE06 with spin–orbit coupling": 1.987}, "HSE06_valleys_above_conduction_edge_eV": {"X": [0.0, 0.0, 0.01], "Δ": [0.14, 0.14, 0.17], "L": [0.86, 0.86, 0.92, 0.92], "Γ": [0.97]}, "splitting_of_top_two_valence_bands_from_its_parents_under_this_strain_eV": 0.032, "small_cells_own_highest_level_above_the_valence_edge_eV": 0.001, "structure_before_relaxing": {"cell_A": [[7.99, 0.0, 0.0], [0.0, 11.3, 0.0], [0.0, 0.0, 7.941]], "symbols": ["Al", "As", "Al", "As", "Al", "As", "Al", "As", "Al", "As", "Al", "As", "Al", "As", "Al", "P", "Al", "As", "Al", "As", "Al", "As", "Al", "P", "Al", "As", "Al", "As", "Al", "As", "Al", "P"], "positions_A": [[0.0, 0.0, 0.993], [0.0, 1.412, 2.978], [1.998, 2.825, 2.978], [1.998, 4.238, 0.993], [0.0, 0.0, 4.963], [0.0, 1.412, 6.948], [1.998, 2.825, 6.948], [1.998, 4.238, 4.963], [0.0, 5.65, 0.993], [0.0, 7.062, 2.978], [1.998, 8.475, 2.978], [1.998, 9.888, 0.993], [0.0, 5.65, 4.963], [0.0, 7.062, 6.948], [1.998, 8.475, 6.948], [1.998, 9.888, 4.963], [3.995, 0.0, 0.993], [3.995, 1.412, 2.978], [5.993, 2.825, 2.978], [5.993, 4.238, 0.993], [3.995, 0.0, 4.963], [3.995, 1.412, 6.948], [5.993, 2.825, 6.948], [5.993, 4.238, 4.963], [3.995, 5.65, 0.993], [3.995, 7.062, 2.978], [5.993, 8.475, 2.978], [5.993, 9.888, 0.993], [3.995, 5.65, 4.963], [3.995, 7.062, 6.948], [5.993, 8.475, 6.948], [5.993, 9.888, 4.963]]}, "structure_after_relaxing": {"cell_A": [[7.99, 0.0, 0.0], [0.0, 11.3, 0.0], [0.0, 0.0, 7.938]], "symbols": ["Al", "As", "Al", "As", "Al", "As", "Al", "As", "Al", "As", "Al", "As", "Al", "As", "Al", "P", "Al", "As", "Al", "As", "Al", "As", "Al", "P", "Al", "As", "Al", "As", "Al", "As", "Al", "P"], "positions_A": [[-0.007, 0.008, 0.992], [-0.009, 1.403, 3.001], [1.998, 2.809, 2.986], [1.998, 4.241, 0.992], [-0.0, -0.072, 4.962], [-0.009, 1.403, 6.922], [1.998, 2.809, 6.937], [1.998, 4.243, 4.962], [-0.002, 5.67, 0.992], [-0.006, 7.077, 2.999], [1.998, 8.498, 3.029], [1.998, 9.888, 0.992], [-0.043, 5.615, 4.962], [-0.006, 7.077, 6.924], [1.998, 8.498, 6.894], [1.998, 9.891, 4.962], [4.002, 0.008, 0.992], [4.004, 1.403, 3.001], [5.993, 2.846, 3.026], [5.993, 4.239, 0.992], [3.995, -0.072, 4.962], [4.004, 1.403, 6.922], [5.993, 2.846, 6.898], [5.993, 4.239, 4.962], [3.998, 5.67, 0.992], [4.002, 7.077, 2.999], [5.993, 8.507, 3.022], [5.993, 9.887, 0.992], [4.038, 5.615, 4.962], [4.002, 7.077, 6.924], [5.993, 8.507, 6.901], [5.993, 9.892, 4.962]]}}, "second_layer": {"material": "Si0.03125Ge0.96875", "cell": "one special quasirandom structure of 32 atoms", "unstrained_a_by_Vegards_law_A": 5.643, "mean_strain_in_plane_percent": 0.12, "strain_along_growth_axis_percent": -0.03, "mean_tensile_stress_in_plane_GPa": 0.3, "mean_bond_lengths_A": {"Ge–Ge": 2.448, "Si–Ge": 2.41}, "band_gap_eV": {"HSE06": 0.812, "HSE06 with spin–orbit coupling": 0.724}, "HSE06_valleys_above_conduction_edge_eV": {"L": [0.0, 0.0, 0.02, 0.02], "Γ": [0.15], "Δ": [0.22, 0.22, 0.22], "X": [0.4, 0.4, 0.39]}, "splitting_of_top_two_valence_bands_from_its_parents_under_this_strain_eV": 0.01, "small_cells_own_highest_level_above_the_valence_edge_eV": -0.0, "structure_before_relaxing": {"cell_A": [[7.99, 0.0, 0.0], [0.0, 11.3, 0.0], [0.0, 0.0, 7.974]], "symbols": ["Si", "Ge", "Ge", "Ge", "Ge", "Ge", "Ge", "Ge", "Ge", "Ge", "Ge", "Ge", "Ge", "Ge", "Ge", "Ge", "Ge", "Ge", "Ge", "Ge", "Ge", "Ge", "Ge", "Ge", "Ge", "Ge", "Ge", "Ge", "Ge", "Ge", "Ge", "Ge"], "positions_A": [[0.0, 0.0, 0.997], [0.0, 1.412, 2.99], [1.998, 2.825, 2.99], [1.998, 4.238, 0.997], [0.0, 0.0, 4.984], [0.0, 1.412, 6.978], [1.998, 2.825, 6.978], [1.998, 4.238, 4.984], [0.0, 5.65, 0.997], [0.0, 7.062, 2.99], [1.998, 8.475, 2.99], [1.998, 9.888, 0.997], [0.0, 5.65, 4.984], [0.0, 7.062, 6.978], [1.998, 8.475, 6.978], [1.998, 9.888, 4.984], [3.995, 0.0, 0.997], [3.995, 1.412, 2.99], [5.993, 2.825, 2.99], [5.993, 4.238, 0.997], [3.995, 0.0, 4.984], [3.995, 1.412, 6.978], [5.993, 2.825, 6.978], [5.993, 4.238, 4.984], [3.995, 5.65, 0.997], [3.995, 7.062, 2.99], [5.993, 8.475, 2.99], [5.993, 9.888, 0.997], [3.995, 5.65, 4.984], [3.995, 7.062, 6.978], [5.993, 8.475, 6.978], [5.993, 9.888, 4.984]]}, "structure_after_relaxing": {"cell_A": [[7.99, 0.0, 0.0], [0.0, 11.3, 0.0], [0.0, 0.0, 7.978]], "symbols": ["Si", "Ge", "Ge", "Ge", "Ge", "Ge", "Ge", "Ge", "Ge", "Ge", "Ge", "Ge", "Ge", "Ge", "Ge", "Ge", "Ge", "Ge", "Ge", "Ge", "Ge", "Ge", "Ge", "Ge", "Ge", "Ge", "Ge", "Ge", "Ge", "Ge", "Ge", "Ge"], "positions_A": [[-0.0, -0.001, 0.997], [0.0, 1.39, 2.965], [1.993, 2.818, 2.988], [1.998, 4.238, 0.997], [0.0, -0.001, 4.986], [-0.0, 1.39, 7.008], [1.993, 2.818, 6.985], [1.993, 4.231, 4.986], [0.0, 5.649, 0.997], [0.0, 7.063, 2.992], [1.993, 8.481, 2.988], [1.971, 9.91, 0.997], [0.0, 5.649, 4.986], [0.0, 7.063, 6.981], [1.993, 8.481, 6.985], [1.997, 9.888, 4.986], [3.995, -0.0, 0.997], [3.995, 1.414, 2.991], [5.997, 2.818, 2.988], [5.993, 4.238, 0.997], [3.995, -0.0, 4.986], [3.995, 1.414, 6.981], [5.997, 2.818, 6.985], [5.998, 4.231, 4.986], [3.995, 5.65, 0.997], [3.995, 7.07, 2.987], [5.997, 8.481, 2.988], [6.02, 9.91, 0.997], [3.995, 5.649, 4.986], [3.995, 7.07, 6.985], [5.997, 8.481, 6.985], [5.993, 9.888, 4.986]]}}, "superlattice_before_relaxing": {"cell_A": [[7.99, 0.0, 0.0], [0.0, 11.3, 0.0], [0.0, 0.0, 31.833]], "symbols": ["Al", "As", "Al", "As", "Al", "As", "Al", "As", "Al", "As", "Al", "As", "Al", "As", "Al", "P", "Al", "As", "Al", "As", "Al", "As", "Al", "P", "Al", "As", "Al", "As", "Al", "As", "Al", "P", "Al", "As", "Al", "As", "Al", "As", "Al", "As", "Al", "As", "Al", "As", "Al", "As", "Al", "P", "Al", "As", "Al", "As", "Al", "As", "Al", "P", "Al", "As", "Al", "As", "Al", "As", "Al", "P", "Si", "Ge", "Ge", "Ge", "Ge", "Ge", "Ge", "Ge", "Ge", "Ge", "Ge", "Ge", "Ge", "Ge", "Ge", "Ge", "Ge", "Ge", "Ge", "Ge", "Ge", "Ge", "Ge", "Ge", "Ge", "Ge", "Ge", "Ge", "Ge", "Ge", "Ge", "Ge", "Si", "Ge", "Ge", "Ge", "Ge", "Ge", "Ge", "Ge", "Ge", "Ge", "Ge", "Ge", "Ge", "Ge", "Ge", "Ge", "Ge", "Ge", "Ge", "Ge", "Ge", "Ge", "Ge", "Ge", "Ge", "Ge", "Ge", "Ge", "Ge", "Ge", "Ge", "Ge"], "positions_A": [[7.984, 0.008, 0.992], [7.982, 1.403, 3.001], [1.998, 2.809, 2.986], [1.998, 4.241, 0.992], [7.99, 11.228, 4.962], [7.982, 1.403, 6.922], [1.998, 2.809, 6.937], [1.998, 4.243, 4.962], [7.988, 5.67, 0.992], [7.984, 7.077, 2.999], [1.998, 8.498, 3.029], [1.998, 9.888, 0.992], [7.947, 5.615, 4.962], [7.984, 7.077, 6.924], [1.998, 8.498, 6.894], [1.998, 9.891, 4.962], [4.002, 0.008, 0.992], [4.004, 1.403, 3.001], [5.993, 2.846, 3.026], [5.993, 4.239, 0.992], [3.995, 11.228, 4.962], [4.004, 1.403, 6.922], [5.993, 2.846, 6.898], [5.993, 4.239, 4.962], [3.998, 5.67, 0.992], [4.002, 7.077, 2.999], [5.993, 8.507, 3.022], [5.993, 9.887, 0.992], [4.038, 5.615, 4.962], [4.002, 7.077, 6.924], [5.993, 8.507, 6.901], [5.993, 9.892, 4.962], [7.984, 0.008, 8.931], [7.982, 1.403, 10.939], [1.998, 2.809, 10.924], [1.998, 4.241, 8.931], [7.99, 11.228, 12.9], [7.982, 1.403, 14.861], [1.998, 2.809, 14.876], [1.998, 4.243, 12.9], [7.988, 5.67, 8.931], [7.984, 7.077, 10.937], [1.998, 8.498, 10.967], [1.998, 9.888, 8.931], [7.947, 5.615, 12.9], [7.984, 7.077, 14.863], [1.998, 8.498, 14.833], [1.998, 9.891, 12.9], [4.002, 0.008, 8.931], [4.004, 1.403, 10.939], [5.993, 2.846, 10.964], [5.993, 4.239, 8.931], [3.995, 11.228, 12.9], [4.004, 1.403, 14.861], [5.993, 2.846, 14.836], [5.993, 4.239, 12.9], [3.998, 5.67, 8.931], [4.002, 7.077, 10.937], [5.993, 8.507, 10.961], [5.993, 9.887, 8.931], [4.038, 5.615, 12.9], [4.002, 7.077, 14.863], [5.993, 8.507, 14.839], [5.993, 9.892, 12.9], [7.99, 11.299, 16.874], [0.0, 1.39, 18.842], [1.993, 2.818, 18.864], [1.998, 4.238, 16.874], [0.0, 11.299, 20.863], [0.0, 1.39, 22.885], [1.993, 2.818, 22.862], [1.993, 4.231, 20.863], [0.0, 5.649, 16.874], [0.0, 7.063, 18.869], [1.993, 8.481, 18.865], [1.971, 9.91, 16.874], [0.0, 5.649, 20.863], [0.0, 7.063, 22.857], [1.993, 8.481, 22.862], [1.997, 9.888, 20.863], [3.995, 11.3, 16.874], [3.995, 1.414, 18.868], [5.997, 2.818, 18.865], [5.993, 4.238, 16.874], [3.995, 11.3, 20.863], [3.995, 1.414, 22.858], [5.997, 2.818, 22.862], [5.998, 4.231, 20.863], [3.995, 5.65, 16.874], [3.995, 7.07, 18.864], [5.997, 8.481, 18.865], [6.02, 9.91, 16.874], [3.995, 5.649, 20.863], [3.995, 7.07, 22.862], [5.997, 8.481, 22.862], [5.993, 9.888, 20.863], [7.99, 11.299, 24.852], [0.0, 1.39, 26.82], [1.993, 2.818, 26.842], [1.998, 4.238, 24.852], [0.0, 11.299, 28.841], [0.0, 1.39, 30.863], [1.993, 2.818, 30.84], [1.993, 4.231, 28.841], [0.0, 5.649, 24.852], [0.0, 7.063, 26.847], [1.993, 8.481, 26.843], [1.971, 9.91, 24.852], [0.0, 5.649, 28.841], [0.0, 7.063, 30.835], [1.993, 8.481, 30.84], [1.997, 9.888, 28.841], [3.995, 11.3, 24.852], [3.995, 1.414, 26.846], [5.997, 2.818, 26.842], [5.993, 4.238, 24.852], [3.995, 11.3, 28.841], [3.995, 1.414, 30.836], [5.997, 2.818, 30.84], [5.998, 4.231, 28.841], [3.995, 5.65, 24.852], [3.995, 7.07, 26.842], [5.997, 8.481, 26.843], [6.02, 9.91, 24.852], [3.995, 5.649, 28.841], [3.995, 7.07, 30.84], [5.997, 8.481, 30.84], [5.993, 9.888, 28.841]]}, "superlattice_after_relaxing": {"cell_A": [[7.99, 0.0, 0.0], [0.0, 11.3, 0.0], [0.0, 0.0, 31.833]], "symbols": ["Al", "As", "Al", "As", "Al", "As", "Al", "As", "Al", "As", "Al", "As", "Al", "As", "Al", "P", "Al", "As", "Al", "As", "Al", "As", "Al", "P", "Al", "As", "Al", "As", "Al", "As", "Al", "P", "Al", "As", "Al", "As", "Al", "As", "Al", "As", "Al", "As", "Al", "As", "Al", "As", "Al", "P", "Al", "As", "Al", "As", "Al", "As", "Al", "P", "Al", "As", "Al", "As", "Al", "As", "Al", "P", "Si", "Ge", "Ge", "Ge", "Ge", "Ge", "Ge", "Ge", "Ge", "Ge", "Ge", "Ge", "Ge", "Ge", "Ge", "Ge", "Ge", "Ge", "Ge", "Ge", "Ge", "Ge", "Ge", "Ge", "Ge", "Ge", "Ge", "Ge", "Ge", "Ge", "Ge", "Ge", "Si", "Ge", "Ge", "Ge", "Ge", "Ge", "Ge", "Ge", "Ge", "Ge", "Ge", "Ge", "Ge", "Ge", "Ge", "Ge", "Ge", "Ge", "Ge", "Ge", "Ge", "Ge", "Ge", "Ge", "Ge", "Ge", "Ge", "Ge", "Ge", "Ge", "Ge", "Ge"], "positions_A": [[7.988, -0.038, 0.99], [7.98, 1.311, 3.033], [1.998, 2.708, 2.999], [1.997, 4.181, 1.029], [7.99, 11.142, 4.989], [7.982, 1.322, 6.944], [1.997, 2.728, 6.939], [1.997, 4.16, 4.963], [7.989, 5.615, 1.008], [7.982, 6.993, 3.036], [1.998, 8.403, 3.056], [1.998, 9.832, 1.045], [7.947, 5.53, 4.987], [7.984, 6.996, 6.943], [1.997, 8.414, 6.904], [1.997, 9.809, 4.977], [3.998, -0.038, 0.996], [4.005, 1.312, 3.036], [5.993, 2.748, 3.052], [5.993, 4.182, 1.047], [3.995, 11.142, 4.988], [4.003, 1.323, 6.94], [5.993, 2.762, 6.906], [5.993, 4.156, 4.975], [3.996, 5.615, 1.006], [4.003, 6.992, 3.035], [5.993, 8.417, 3.043], [5.992, 9.834, 1.029], [4.038, 5.53, 4.987], [4.001, 6.995, 6.944], [5.993, 8.422, 6.908], [5.993, 9.81, 4.975], [7.984, -0.074, 8.949], [7.982, 1.324, 10.96], [1.998, 2.728, 10.916], [1.997, 4.159, 8.927], [7.99, 11.129, 12.909], [7.982, 1.314, 14.883], [1.997, 2.75, 14.886], [1.996, 4.154, 12.887], [7.988, 5.586, 8.942], [7.984, 6.994, 10.946], [1.998, 8.411, 10.952], [1.997, 9.808, 8.929], [7.947, 5.519, 12.9], [7.983, 7.019, 14.84], [1.991, 8.46, 14.829], [1.998, 9.806, 12.867], [4.001, -0.074, 8.942], [4.003, 1.324, 10.947], [5.992, 2.762, 10.951], [5.993, 4.158, 8.928], [3.995, 11.132, 12.895], [4.004, 1.337, 14.839], [5.994, 2.79, 14.832], [5.994, 4.15, 12.875], [3.997, 5.585, 8.944], [4.001, 6.992, 10.95], [5.992, 8.419, 10.947], [5.993, 9.808, 8.929], [4.038, 5.522, 12.91], [4.003, 7.032, 14.849], [5.999, 8.474, 14.842], [5.992, 9.806, 12.87], [7.988, 11.335, 16.908], [0.002, 1.491, 18.823], [1.992, 2.924, 18.865], [1.998, 4.264, 16.826], [-0.0, 11.389, 20.841], [-0.0, 1.476, 22.866], [1.992, 2.906, 22.864], [1.993, 4.319, 20.868], [-0.001, 5.678, 16.909], [0.001, 7.162, 18.854], [1.993, 8.582, 18.848], [1.96, 9.942, 16.81], [0.0, 5.737, 20.846], [-0.0, 7.153, 22.842], [1.993, 8.572, 22.858], [1.997, 9.976, 20.854], [3.998, 11.318, 16.918], [3.994, 1.518, 18.852], [5.999, 2.921, 18.85], [5.992, 4.265, 16.808], [3.996, 11.389, 20.842], [3.995, 1.501, 22.842], [5.998, 2.907, 22.859], [5.997, 4.319, 20.857], [3.996, 5.68, 16.91], [3.994, 7.17, 18.85], [5.998, 8.578, 18.854], [6.031, 9.942, 16.825], [3.995, 5.738, 20.846], [3.996, 7.16, 22.845], [5.997, 8.572, 22.859], [5.994, 9.975, 20.857], [7.99, 11.389, 24.832], [-0.0, 1.477, 26.794], [1.992, 2.907, 26.846], [1.998, 4.327, 24.854], [-0.001, 11.405, 28.818], [0.002, 1.445, 30.858], [1.998, 2.856, 30.782], [1.995, 4.34, 28.836], [0.0, 5.741, 24.839], [-0.0, 7.156, 26.832], [1.993, 8.575, 26.849], [1.969, 10.001, 24.851], [0.0, 5.756, 28.83], [0.001, 7.088, 30.873], [1.998, 8.499, 30.798], [1.997, 9.992, 28.852], [3.996, 11.389, 24.838], [3.995, 1.503, 26.831], [5.999, 2.907, 26.849], [5.993, 4.327, 24.853], [3.996, 11.405, 28.832], [3.993, 1.445, 30.87], [5.992, 2.854, 30.795], [5.995, 4.34, 28.844], [3.995, 5.742, 24.837], [3.995, 7.165, 26.823], [5.998, 8.575, 26.847], [6.021, 10.001, 24.851], [3.995, 5.756, 28.819], [3.994, 7.085, 30.867], [5.992, 8.494, 30.791], [5.993, 9.991, 28.849]]}, "run_times": ["r²SCAN+rVV10 relaxation of a strained layer in VASP, 2 runs (32 atoms): 972 to 2,300 s each on 16 vCPUs (AMD EPYC).", "r²SCAN and HSE06 levels of a strained layer in VASP, 2 runs (32 atoms): 460 to 3,986 s each on 16 vCPUs (AMD EPYC).", "r²SCAN levels of a strained layer, without and with spin–orbit coupling, in VASP, 2 runs (32 atoms): 373 to 894 s each on 16 vCPUs (AMD EPYC, Intel Xeon).", "r²SCAN relaxation of the superlattice in VASP (128 atoms): 1,429 s on 60 vCPUs (AMD EPYC)."]}